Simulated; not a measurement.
{"formula": "K2Mo2O7", "space_group": "P-1", "property": "relaxed structure and ground state", "method": {"name": "revPBE+D3", "program": "dft", "in_general": "The crystal is relaxed with density functional theory in a plane-wave PAW code, using revPBE+D3, with spin. That is revPBE, a GGA functional, with the D3(BJ) correction for dispersion forces. DFT starts from a learned potential's guess (PET-MAD or PET-OMat) where that lies near the starting structure, and from the starting structure too where the guess goes far. A few collinear magnetic orders are tried wherever a moment survives, and the relaxation keeps the starting symmetry unless such an order lowers it. All this is at 0 K, for perfectly ordered crystals, without zero-point energy, spin–orbit coupling or a Hubbard U."}, "values": {"volume_Å3_per_atom": 16.5, "density_g_per_cm3": 3.5, "formation_energy_eV_per_atom": -2.015, "band_gap_eV": 3.46, "least_direct_gap_eV": 3.46, "magnetic_order": "none"}, "structure": {"cell": {"a": 7.019, "b": 7.306, "c": 7.644, "alpha": 81.69, "beta": 69.41, "gamma": 86.17}, "sites": [["K", "2i", 0.1958, 0.3398, 0.3375], ["K", "2i", 0.2558, 0.8823, 0.0654], ["Mo", "2i", 0.2616, 0.4091, 0.8002], ["Mo", "2i", 0.3256, 0.8498, 0.554], ["O", "2i", 0.0009, 0.5967, 0.1553], ["O", "2i", 0.1212, 0.9593, 0.7095], ["O", "2i", 0.2085, 0.7094, 0.4552], ["O", "2i", 0.3323, 0.2697, 0.9759], ["O", "2i", 0.352, 0.6482, 0.7672], ["O", "2i", 0.384, 0.3144, 0.5879], ["O", "2i", 0.4391, 0.031, 0.3591]], "relaxed_in": "revPBE+D3", "starting_structure": "a measured one from the Crystallography Open Database", "before_relaxation": {"space_group": "P-1", "cell": {"a": 6.95, "b": 7.24, "c": 7.51, "alpha": 82.5, "beta": 68, "gamma": 88}, "sites": [["K", "2i", 0.191, 0.3342, 0.3467], ["K", "2i", 0.2627, 0.8816, 0.0627], ["Mo", "2i", 0.255, 0.4122, 0.8045], ["Mo", "2i", 0.328, 0.8496, 0.5528], ["O", "2i", 0.0159, 0.5869, 0.1488], ["O", "2i", 0.1211, 0.9584, 0.7163], ["O", "2i", 0.211, 0.7072, 0.4487], ["O", "2i", 0.3221, 0.2749, 0.9817], ["O", "2i", 0.3384, 0.6463, 0.7686], ["O", "2i", 0.3829, 0.3165, 0.5852], ["O", "2i", 0.4449, 0.0365, 0.355]]}}, "measured": ["Measured at an unlisted temperature: a = 6.950 Å, b = 7.240 Å, c = 7.510 Å, α = 82.50°, β = 68.00° and γ = 88.00° (Kristallografiya 16, 742, 1971; COD 1530332). The relaxed volume is 4.5% larger. In the measured cell, the relaxed fractional coordinates put every atom within 0.13 Å of its measured place."], "notes_on_the_results": {"notes": ["Relaxed K₂Mo₂O₇: space group P-1, 22 atoms in the primitive cell, 16.50 Å³ per atom, 3.50 g/cm³", "Neighbours: K1 has 8 O (7 at 2.66 to 2.99 and 1 at 3.36 Å) [1 more O at 3.60 Å]. K2 has 9 O at 2.69 to 3.29 Å. Mo1 has 4 O (1 at 1.75, 2 at 1.76 and 1 at 1.85 Å) [MoO₄ tetrahedron]. Mo2 has 6 O (3 at 1.74 to 1.83 and 3 at 2.08 to 2.29 Å) [MoO₆ octahedron, uneven bonds, angles 75 to 105°]. O1 has 1 Mo at 1.75 Å and 2 K at 2.69 and 2.75 Å. O2 has 1 Mo at 1.74 Å and 3 K (1 at 2.87, 1 at 3.15 and 1 at 3.36 Å). O3 and O4 have 1 Mo at 1.75 to 1.76 Å and 3 K at 2.70 to 2.98 Å. O5 has 2 Mo at 1.85 and 2.08 Å (123° apart) and 2 K at 2.91 and 2.99 Å. O6 has 2 Mo at 1.76 and 2.29 Å (139° apart) and 1 K at 2.66 Å. O7 has 2 Mo at 1.83 and 2.25 Å (103° apart) and 3 K (1 at 2.76, 1 at 3.20 and 1 at 3.29 Å). The shortest Mo–Mo distance is 3.20 Å, K–K 3.69 Å and K–Mo 3.77 Å.", "Formation energy: −2.015 eV per atom, from bcc K (space group Im-3m), bcc Mo (space group Im-3m) and O₂ molecules.", "Magnetism: no moments survive from a start with parallel spins.", "Band gap (revPBE+D3): 3.46 eV, direct, at a point near k = (0.4, −0.38, 0.46). The valence bands are as high at the zone-boundary point k = (0.5, 0.5, 0.5), to within 0.01 eV. Here k is in the reciprocal axes of the conventional cell."]}, "run_times": {"this_calculation": ["The learned potential PET-MAD, first guess at the structure, which DFT may not use (22 atoms): 13 s on 4 vCPUs (Intel Xeon).", "revPBE+D3 single point, 2 runs (22 atoms): 8 s (36 k-points, spin-polarised) and 11 s (120 k-points) on 16 vCPUs.", "revPBE+D3 relaxation (22 atoms, 36 k-points, 8 steps): 12 s on 16 vCPUs (Intel Xeon).", "revPBE+D3 single point with band energies, 2 runs (22 atoms, 36 k-points): 10 s (bands at 126 k-points) and 10 s (bands at 37 k-points) on 16 vCPUs.", "revPBE+D3 single point with band energies (22 atoms, 36 k-points, bands at 15 k-points): 11 s on 4 vCPUs (AMD EPYC).", "s-dftd3, D3 dispersion energies at several volumes (22 atoms): 1 s on 4 vCPUs (AMD EPYC).", "Together these used 15 vCPU-minutes."]}}